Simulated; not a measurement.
{"formula": "CsKBi2O4", "space_group": "C2", "property": "effective masses", "method": {"name": "r²SCAN without spin–orbit coupling or phonons, as the bare bands' conductivity masses, averaged over each edge's carriers at 300 K", "program": "The DFT code and BoltzTraP2 26.3.1", "known_error": "In our tests against HSE06 with spin–orbit coupling, r²SCAN's mean masses were 8% off for the electrons of 12 semiconductors and 13% off for the holes of nine, which were mostly too light."}, "notes": ["A carrier's mass is the harmonic mean over directions.", "The distance to the next band is the least at one k-point, among the states within 0.1 eV of the edge.", "Spin–orbit coupling on its heavy atoms can change the masses markedly.", "Coordinates of k are in the reciprocal axes of the conventional cell.", "The remaining notes are on the crystal's structure and ground state.", "With spin–orbit coupling a gap in r²SCAN is usually too narrow, so it needn't be nearer the real one than the gap without."], "structure": {"cell": {"a": 8.121, "b": 8.906, "c": 5.963, "beta": 123.96}, "sites": [["Cs", "2a", 0, 0, 0], ["K", "2b", 0, 0.2687, 0.5], ["Bi", "2a", 0, 0.5499, 0], ["Bi", "2b", 0, 0.7366, 0.5], ["O", "4c", 0.1809, 0.5895, 0.4605], ["O", "4c", 0.1842, 0.699, 0.9696]], "relaxed_in": "r²SCAN", "starting_structure": "a calculated one from the Open Quantum Materials Database"}, "values": {"electron_mass_mₑ": 0.88, "electron_masses_by_direction_mₑ": {"along b": 0.64, "at 19° from a": 0.72, "at 19° from the normal to the ab plane": 2.1}, "electron_density_of_states_mass_mₑ": 1.4, "effective_density_of_conduction_states_at_300_K_per_cm3": 3.9e+19, "conduction_bottom_at": "near k = (0.04, 1, 0.07)", "distance_to_the_next_conduction_band_eV": 1.0, "hole_mass_mₑ": 2.2, "hole_masses_by_direction_mₑ": {"at 18° from c": 1.1, "along b": 3.6, "at 18° from the normal to the bc plane": 7.9}, "hole_density_of_states_mass_mₑ": 2.9, "effective_density_of_valence_states_at_300_K_per_cm3": 1.2e+20, "valence_top_at": "zone-boundary point k = (0, 1, 0)", "distance_to_the_next_valence_band_eV": 0.61}, "ground_state": {"method": "r²SCAN", "program": "dft", "energy_above_hull_meV_per_atom": 28, "magnetic_order": "none"}, "notes_on_the_results": {"notes": ["The conduction band comes within 0.02 eV of its bottom at the zone-boundary point k = (0, 1, 0) too.", "The remaining notes are on the crystal's structure and ground state.", "Without spin–orbit coupling, a wide gap in r²SCAN of an oxide of Bi is typically within about 10% of the measured edge of absorption."]}, "run_times": {"this_property": ["r²SCAN single point with band energies, 2 runs (8 atoms, 60 k-points): 9 s (bands at 1 k-point) and 36 s (bands at 88 k-points) on 4 vCPUs (Intel Xeon).", "r²SCAN single point with band energies, 4 runs (8 atoms, 60 k-points): from 13 s to 24 s (both of those: bands at 320 k-points) on 16 vCPUs (Intel Xeon), summing to 66 s.", "BoltzTraP2, band interpolation and Boltzmann transport (8 atoms, 2 bands, 596 irreducible k-points): 7 s on 4 vCPUs (AMD EPYC).", "Together these used 21 vCPU-minutes."]}}